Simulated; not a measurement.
{"formula": "AgZnInSe3", "space_group": "Cm", "property": "spin–orbit splittings at the band edges", "method": {"name": "r²SCAN with spin–orbit coupling", "program": "dft", "known_error": "In our tests on 11 semiconductors with no atom heavier than tellurium, r²SCAN's split-off energies were typically 5% under the measured ones (in Carrier and Wei, arXiv:cond-mat/0403409), while its gaps are usually too narrow, and its spin splittings have had only one test against measurement (Sakano et al., arXiv:1205.3005)."}, "notes": ["The bands, and so the gap, were made self-consistent with spin–orbit coupling, with no atom moved.", "The remaining notes are on the crystal's structure and ground state.", "r²SCAN+rVV10 puts Cu's and Ag's filled d levels too high, so such a compound's gap is typically 0.6 to 1.1 eV too narrow, and can close."], "caution": "Some of these results are doubtful; see the notes after them.", "structure": {"cell": {"a": 13.861, "b": 4.129, "c": 5.99, "beta": 115.62}, "sites": [["Ag", "2a", 0, 0, 0], ["Zn", "2a", 0.3406, 0, 0.347], ["In", "2a", 0.6694, 0, 0.663], ["Se", "2a", 0.1791, 0, 0.9427], ["Se", "2a", 0.4958, 0, 0.2662], ["Se", "2a", 0.8342, 0, 0.5643]], "relaxed_in": "r²SCAN+rVV10", "starting_structure": "a calculated one, made by putting other elements into a structure from the Materials Project or the Crystallography Open Database and relaxing it with the learned potential PET-OMat"}, "values": {"r²SCAN_gap_without_the_coupling_eV": 0.41, "r²SCAN_gap_with_the_coupling_eV": 0.41, "valence_top_at": "Γ", "conduction_bottom_at": "Γ", "valence_spin_splitting_meV": 2, "valence_spin_splitting_coefficient_α_eV_Å": 0.16, "conduction_spin_splitting_meV": 1, "conduction_spin_splitting_coefficient_α_eV_Å": 0.14}, "ground_state": {"method": "r²SCAN+rVV10", "program": "dft", "energy_above_hull_meV_per_atom": 18, "magnetic_order": "none"}, "notes_on_the_results": {"notes": ["r²SCAN's gap with the coupling, 0.41 eV, is well under HSE06's with spin–orbit coupling, 0.95, which can make the spin splittings many times too large.", "Without the coupling, neither edge is a threefold level that lies clear of the other bands, so no split-off energy is given.", "Spins at the valence edge: the band's two branches lie 1.6 meV apart. The edge lies 0.015 Å⁻¹ from Γ, where time reversal makes them meet, and under 1 meV higher than the band there. Near Γ they part by 2αk, with a linear coefficient α of 0.16 eV Å along [0 1 0], 0.06 along [1 0 0], and next to nothing at right angles to both. The spins mix Rashba's pattern with Dresselhaus's. Their component along any one axis makes up at most 89% of their squared length, with each direction of k weighted by its splitting squared.", "Spins at the conduction edge: the band's two branches lie within 1 meV of each other. Near Γ they part by 2αk, with a linear coefficient α of 0.14 eV Å roughly across [0 0 1] and next to nothing along it. The spins mix Rashba's pattern with Dresselhaus's. Their component along any one axis makes up at most 51% of their squared length, with each direction of k weighted by its splitting squared."]}, "run_times": {"this_property": ["r²SCAN single point, 2 runs (6 atoms): 5 s (64 k-points) and 11 s (243 k-points) on 4 vCPUs (AMD EPYC).", "r²SCAN single point with band energies (6 atoms, 144 k-points, bands at 283 k-points): 11 s on 16 vCPUs (AMD EPYC).", "r²SCAN single point with band energies (6 atoms, 144 k-points, bands at 10 k-points): 20 s on 4 vCPUs (AMD EPYC).", "r²SCAN+SOC single point with band energies (6 atoms, 120 k-points, with a search for the band edges): 68 s on 16 vCPUs (AMD EPYC).", "Together these used 23 vCPU-minutes."]}}